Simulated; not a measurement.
{"property": "adsorption energy", "adsorbate": "pyrrole", "adsorbate_name": "pyrrole", "adsorbate_formula": "C4H5N", "surface": "bare monoclinic HfO₂(-111)", "series": ["Adsorption of aromatic rings on bare monoclinic HfO₂(-111), changing the ring", "Adsorption of pyrrole on bare oxides, changing the oxide", "Adsorption of pyrrole on monoclinic HfO₂(-111), changing how the surface is ended"], "definition": "The energy of the slab with one adsorbate, less those of the relaxed clean slab and the free adsorbate, so that a negative one means binding. It has no zero-point, thermal or spin–orbit term.", "method": "Plane-wave PAW DFT, with a dipole correction and Gaussian smearing of 0.01 eV, extrapolated to none. r²SCAN+rVV10 relaxed the slabs at a cutoff of 570 eV with the Γ point. rev-vdW-DF2, RPBE-D3, HSE06-D3 and ωB97M-V are self-consistent single points on those structures, at 510 eV (570 for ωB97M-V). D3 is the dftd3 library's, with zero damping for RPBE and Becke–Johnson damping for HSE06. The free adsorbate is in a box, at Γ, relaxed from a conformer that the learned potential OrbMol chose. The DFT code's cutoffs are the middle of a smooth edge, and its single points have its search for lower electronic states. The slab's runs have no spin, and that with the adsorbate was tested for a magnetic state.", "slab": "The slab was cut from the bulk crystal, with 3 trilayers, of which the lowest is held. Its back is bare and relaxed. Its cell has 72 O and 36 Hf, and one adsorbate on one side, which is 0.76 per nm².", "search": "The learned potential PET-MAD with D3 and another learned potential proposed poses from 240 starts and 64 further moves. DFT took a few steps in 10 trials, and went on to relax 4. The search was for the whole molecule, and didn't look for its reactions, whose products may lie much lower. Starts were put in contact, so a barrier may lie between the gas and a structure here.", "known_errors": "Against 25 measured energies of small molecules on bare MgO, TiO₂ and ZnO, r²SCAN+rVV10 passed our check. It missed them by 0.12 eV on average (20% of their mean), always binding too strongly, and changes between like cases by 0.08 eV (23%). The other methods' errors in the energies were 9% in rev-vdW-DF2, 17% in RPBE-D3, 24% in HSE06-D3 and 19% in ωB97M-V. In 76 adsorptions of molecules on silicon and, less often, its oxide and nitride, mostly weak ones, the mean differences from our values corrected to CCSD(T) were 8% (0.05 eV) for r²SCAN+rVV10, 10% for rev-vdW-DF2, 12% for ωB97M-V, 15% for RPBE-D3 and 17% for HSE06-D3. In 70 random cases, two searches that were at least as thorough as this one differed by over 0.05 eV in five (by up to 1.2 eV, or about 50%), and in a sixth only one of them found a minimum with the molecule whole. So a lower structure is missed in a few per cent or more. In 25 cases, 1.3 to 2 times the area moved the energy by 0.02 eV on average (1%), and 0.19 at most. In 27 cases on nine crystalline faces, a slab half as thick again moved it by 0.01 eV on average (1%) and 0.08 at most, but on rutile TiO₂(110) the thickness moved it by up to 0.3 eV (12%).", "adsorption_energy_eV": {"r²SCAN+rVV10": -1.34, "rev-vdW-DF2": -1.11, "RPBE-D3": -1.06, "HSE06-D3": -1.34, "ωB97M-V": -1.39}, "agreement": "The 5 functionals agree on the sign. They span 0.33 eV, or 25% of r²SCAN+rVV10's value.", "log10_of_the_desorption_rate_per_s": {"about": "Only an estimate, which takes the binding energy for the barrier. Its prefactor of 1e16 per second is assumed, and could be off by two or three powers of ten. Each 0.1 eV of error in the energy is about another, and r²SCAN+rVV10 mostly binds too strongly, so the true rate is probably higher, and may lie outside the range. A reaction may come first.", "150 °C": {"r²SCAN+rVV10": 0, "range_over_the_functionals": [-1, 3]}, "300 °C": {"r²SCAN+rVV10": 4, "range_over_the_functionals": [4, 7]}}, "in_r²SCAN+rVV10": {"geometry": {"about": "A bond here is a distance within 0.4 Å of the sum of two covalent radii, or 0.3 Å with H, and a partial one within about 0.7 Å.", "binding": "Its C is near enough to the surface's Hf for a long or partial bond. It donates 1 hydrogen bond.", "bonds_to_the_surface": {"adsorbate C (which had bonds to 2 C and 1 H) to surface Hf (which had bonds to 6 O)": {"ang": [2.94], "bond_index_ICOBI": [0.11]}}, "hydrogen_bonds_ang": [{"adsorbate N–H···O": 1.74}], "height_of_its_lowest_C_over_the_outermost_O_ang": 1.5, "its_most_changed_bonds_free_and_adsorbed_ang": {"N–H": [[1.003, 1.035]], "C–C": [[1.375, 1.391], [1.374, 1.38], [1.418, 1.418]], "C–N": [[1.369, 1.355], [1.369, 1.373]]}, "angles_free_and_adsorbed_deg": {"at its bonded C": [[107.4, 125.6, 126.9], [106.3, 126.5, 126.8]]}, "largest_move_in_the_slab_but_for_H_ang": {"O": 0.26}, "shortest_distance_to_its_periodic_images_ang": 7.71}, "parts_of_the_energy_eV": {"straining_the_slab": 0.3, "straining_the_adsorbate": 0.11, "joining_the_two_in_those_shapes": -1.75}, "rVV10's_term_within_the_whole_eV": -0.45, "bader_charges_e": {"net_on_the_adsorbate's_atoms": 0.06, "at_its_closest_bonds_before_and_after": {"adsorbate C (which had bonds to 2 C and 1 H)": [-0.02, -0.11], "surface Hf (which had bonds to 6 O)": [2.69, 2.69]}}, "dipole_of_the_free_adsorbate_debye": 1.89, "shift_of_the_vacuum_level_on_adsorption_eV": -0.32, "other_relaxed_structures": [{"binding": "Its C is near enough to the surface's Hf for a long or partial bond. It donates 1 hydrogen bond.", "closest_bonds": ["adsorbate C (which had bonds to 1 C, 1 H and 1 N) to surface Hf (which had bonds to 6 O), 2.92 Å"], "energy_from_the_same_zero_eV": -1.25}, {"binding": "1 of its C is bonded to 1 Hf of the surface. It donates 1 hydrogen bond.", "closest_bonds": ["adsorbate C (which had bonds to 1 C, 1 H and 1 N) to surface Hf (which had bonds to 6 O), 2.74 Å"], "energy_from_the_same_zero_eV": -1.21}], "structure": {"about": "In Å, from the slab's nearest atom, with z along the outward normal.", "cell_ang": [[11.87, 0.0, 0.0], [-4.945, 11.033, 0.0], [0.0, 0.0, 30.0]], "adsorbate": ["C -0.87 -4.23 1.68", "C 0.54 -4.29 1.52", "C 0.99 -2.97 1.50", "N -0.08 -2.15 1.62", "C -1.23 -2.90 1.69", "H -1.53 -5.07 1.78", "H 1.16 -5.18 1.55", "H 1.98 -2.56 1.44", "H -0.07 -1.17 1.28", "H -2.19 -2.43 1.84"], "nearest_atoms_of_the_slab": ["O 0.00 0.00 0.00", "O 2.93 -0.90 -0.45", "O 2.94 -4.69 -0.58", "O -0.15 -2.47 -1.24", "O -2.74 -0.95 -0.53", "O -3.34 -4.61 -0.43", "O -0.96 -4.83 -1.20", "Hf 1.00 -4.26 -1.38", "O -0.66 -7.29 0.00", "Hf -2.14 -3.07 -1.15", "Hf 1.09 -0.82 -1.48", "Hf -2.20 -6.48 -0.94", "Hf 4.10 -2.80 -0.92", "Hf -1.53 0.89 -0.92", "O 2.22 -2.70 -2.13", "O 1.43 -6.25 -1.93", "O 2.28 -8.26 -0.45", "Hf 3.48 -6.72 -1.16"]}}, "orbital_levels_from_the_vacuum_eV": {"about": "A thin slab's edges differ from a thick crystal's, and may be those of either face. An empty level within 1.2 eV of the vacuum is left out.", "r²SCAN+rVV10": {"clean_slab_over_the_whole_zone": {"highest_filled": -6.84, "lowest_empty": -2.36}, "free_adsorbate": {"highest_filled": -5.29}, "clean_slab_on_the_mesh": {"highest_filled": -6.86, "lowest_empty": -2.3}, "with_the_adsorbate_on_the_mesh": {"highest_filled": -6.41, "lowest_empty": -2.03, "shares_of_those_on_the_adsorbate": [0.73, 0.09]}}, "HSE06": {"clean_slab_over_the_whole_zone": {"highest_filled": -7.52, "lowest_empty": -1.91}, "free_adsorbate": {"highest_filled": -5.79}, "with_the_adsorbate_on_the_mesh": {"highest_filled": -6.87, "lowest_empty": -1.6, "shares_of_those_on_the_adsorbate": [0.83, 0.13]}}}, "runs_below": "They are those on the slab with its adsorbate, and any that ran out of memory. The references' had like inputs, and are left out with their warnings. The first steps were stopped after six on purpose, which the DFT code can call a failure.", "run_times": ["relaxations with a learned potential, and not DFT (118 atoms): 27 s on one shared H100.", "search for poses with the learned potential PET-MAD-S 1.6.0 and D3 (118 atoms): 1,358 s on 16 vCPUs (Intel Xeon).", "r²SCAN+rVV10 first steps from several poses in the DFT code, 3 runs (118 atoms): 639 to 1,507 s each on 8 vCPUs (Intel Xeon).", "r²SCAN+rVV10 relaxation, 4 runs (118 atoms): 419 to 1,467 s each on 8 vCPUs (Intel Xeon).", "r²SCAN+rVV10 single point, 3 runs (118 atoms): 508 to 1,363 s each on 8 vCPUs (AMD EPYC, Intel Xeon).", "rev-vdW-DF2 and RPBE single points (118 atoms): 83 s on 8 vCPUs (AMD EPYC).", "HSE06 single point (118 atoms): 772 s on 8 vCPUs (AMD EPYC).", "run in the DFT code that needed more memory: 1,022 s on 8 vCPUs (AMD EPYC).", "ωB97M-V single point (118 atoms): 1,461 s on 16 vCPUs (AMD EPYC)."]}